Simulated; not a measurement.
{"material": "amorphous Ge₀.₉Hf₀.₁O₁.₂₂N₀.₅₂ on 4H-SiC", "family": "amorphous insulators on GaN and silicon carbide", "design": {"channel": "4H-SiC", "host": "Ge", "guest": "Hf", "share": 0.1, "nitrogen": 0.3}, "what": "one periodic stack of amorphous Ge₀.₉Hf₀.₁O₁.₂₂N₀.₅₂ and 4H-SiC(0001), with two interfaces", "formula": "Hf4C120Ge36H24N24O56Si120", "method": "Quenched from the melt with the learned potential PET-MAD, and partly relaxed in r²SCAN with the channel's inner planes held. The barriers use this stack's line-up, HSE06 edges for the channel, and dielectric-dependent PBE0 edges for the vibrating glass. The channel is two mirrored halves, whose backs are capped with hydrogen and face each other across a gap.", "check_against_measurements": {"summary": "Barriers for holes were compared with 18 photoemission values from three groups, mostly of simple oxides on GaN. A change of insulator within one group's values was 0.63 eV off, against 1.03 eV for predicting no change, but among the metal oxides alone it was hardly better than predicting no change. Barriers for electrons failed the same check (1.6 eV off, no better than no change), and oxynitrides, the interface's own dipole and the other properties are unchecked.", "properties": {"barrier for holes": {"bar": "missed, with an error in a change of 0.63 eV, where 0.5 was allowed and predicting no change gives 1.03", "least_change_taken_as_resolved": "0.65 eV"}}, "failed": {"barrier for electrons": "an error in a change of 1.63 eV, against a bar of 0.50 and 1.60 for predicting no change"}}, "caveats": ["By our own rule, a cell is partly crystallised if its cations' strongest Bragg peak is over half a perfect crystal's. Glassy ones have 0.15 to 0.4 of it, and some lie between.", "The hybrid's gaps of these glasses can miss those of real films by about 2 eV either way. Silica's is 9.9 eV against a measured 8.9 (Afanas'ev and Stesmans, 2000), and MgO's barriers on GaN are 2.3 eV for holes and 0.1 for electrons, against a measured 1.2 and 2.8 (Supardan and colleagues, 2019)."], "caution": "Some of these results are doubtful; see the notes after them.", "quench_ps": 14.1, "partly_crystallised": false, "strongest_bragg_peak_of_the_cations": 0.168, "barriers_ev": {"electrons": -0.654, "holes": 2.162}, "r2scan_gap_at_one_k_point_ev": 1.04, "largest_force_left_ev_angstrom": 0.07, "structure_from_learned_potential": {"lattice_angstrom": [[9.228, 5.328, 0.0], [-9.228, 5.328, 0.0], [0.0, 0.0, 45.647]], "sites_fractional": [["Si", 0.0041, 0.4993, 0.6007], ["Si", 0.1744, 0.8342, 0.6013], ["Si", 0.0021, 0.9971, 0.5996], ["Si", 0.1702, 0.331, 0.6002], ["Si", 0.3362, 0.6663, 0.5996], ["Si", 0.3375, 0.1619, 0.6], ["Si", 0.499, 0.4943, 0.6013], ["Si", 0.6688, 0.8315, 0.6015], ["Si", 0.5, 0.9992, 0.601], ["Si", 0.6702, 0.3316, 0.6013], ["Si", 0.8337, 0.663, 0.6017], ["Si", 0.8371, 0.1641, 0.6005], ["C", 0.169, 0.6658, 0.5866], ["C", 0.3361, 0.9982, 0.5855], ["C", 0.1698, 0.1644, 0.5861], ["C", 0.3353, 0.4981, 0.5867], ["C", 0.5036, 0.8336, 0.587], ["C", 0.5037, 0.3318, 0.5867], ["C", 0.6664, 0.6632, 0.5879], ["C", 0.8341, 0.9968, 0.5864], ["C", 0.67, 0.165, 0.5876], ["C", 0.8359, 0.4985, 0.5873], ["C", 0.0021, 0.8295, 0.5878], ["C", 0.003, 0.3317, 0.5869], ["Si", 0.1669, 0.6667, 0.5454], ["Si", 0.3336, 0.9997, 0.545], ["Si", 0.1672, 0.1663, 0.5452], ["Si", 0.3335, 0.4994, 0.5453], ["Si", 0.5009, 0.8338, 0.5456], ["Si", 0.5007, 0.3332, 0.5455], ["Si", 0.6663, 0.6659, 0.5459], ["Si", 0.833, 0.9994, 0.5453], ["Si", 0.6671, 0.1663, 0.5458], ["Si", 0.8336, 0.4999, 0.5457], ["Si", 0.0004, 0.8325, 0.5458], ["Si", 0.0005, 0.333, 0.5454], ["C", 0.1667, 0.5, 0.5315], ["C", 0.3333, 0.8333, 0.5315], ["C", 0.1667, 1.0, 0.5315], ["C", 0.3333, 0.3333, 0.5315], ["C", 0.5, 0.6667, 0.5315], ["C", 0.5, 0.1667, 0.5315], ["C", 0.6667, 0.5, 0.5315], ["C", 0.8333, 0.8333, 0.5315], ["C", 0.6667, 1.0, 0.5315], ["C", 0.8333, 0.3333, 0.5315], ["C", 0.0, 0.6667, 0.5315], ["C", 0.0, 0.1667, 0.5315], ["Si", 0.1667, 0.5, 0.49], ["Si", 0.3333, 0.8333, 0.49], ["Si", 0.1667, 1.0, 0.49], ["Si", 0.3333, 0.3333, 0.49], ["Si", 0.5, 0.6667, 0.49], ["Si", 0.5, 0.1667, 0.49], ["Si", 0.6667, 0.5, 0.49], ["Si", 0.8333, 0.8333, 0.49], ["Si", 0.6667, 1.0, 0.49], ["Si", 0.8333, 0.3333, 0.49], ["Si", 0.0, 0.6667, 0.49], ["Si", 0.0, 0.1667, 0.49], ["C", 0.1667, 0.6667, 0.4762], ["C", 0.3333, 0.0, 0.4762], ["C", 0.1667, 0.1667, 0.4762], ["C", 0.3333, 0.5, 0.4762], ["C", 0.5, 0.8333, 0.4762], ["C", 0.5, 0.3333, 0.4762], ["C", 0.6667, 0.6667, 0.4762], ["C", 0.8333, 0.0, 0.4762], ["C", 0.6667, 0.1667, 0.4762], ["C", 0.8333, 0.5, 0.4762], ["C", 0.0, 0.8333, 0.4762], ["C", 0.0, 0.3333, 0.4762], ["Si", 0.1667, 0.6667, 0.4349], ["Si", 0.3333, 0.0, 0.4349], ["Si", 0.1667, 0.1667, 0.4349], ["Si", 0.3333, 0.5, 0.4349], ["Si", 0.5, 0.8333, 0.4349], ["Si", 0.5, 0.3333, 0.4349], ["Si", 0.6667, 0.6667, 0.4349], ["Si", 0.8333, 0.0, 0.4349], ["Si", 0.6667, 0.1667, 0.4349], ["Si", 0.8333, 0.5, 0.4349], ["Si", 0.0, 0.8333, 0.4349], ["Si", 0.0, 0.3333, 0.4349], ["C", 1.0, 0.5, 0.4212], ["C", 0.1667, 0.8333, 0.4212], ["C", 0.0, 0.0, 0.4212], ["C", 0.1667, 0.3333, 0.4212], ["C", 0.3333, 0.6667, 0.4212], ["C", 0.3333, 0.1667, 0.4212], ["C", 0.5, 0.5, 0.4212], ["C", 0.6667, 0.8333, 0.4212], ["C", 0.5, 1.0, 0.4212], ["C", 0.6667, 0.3333, 0.4212], ["C", 0.8333, 0.6667, 0.4212], ["C", 0.8333, 0.1667, 0.4212], ["Si", 1.0, 0.5, 0.3797], ["Si", 0.1667, 0.8333, 0.3797], ["Si", 0.0, 0.0, 0.3797], ["Si", 0.1667, 0.3333, 0.3797], ["Si", 0.3333, 0.6667, 0.3797], ["Si", 0.3333, 0.1667, 0.3797], ["Si", 0.5, 0.5, 0.3797], ["Si", 0.6667, 0.8333, 0.3797], ["Si", 0.5, 1.0, 0.3797], ["Si", 0.6667, 0.3333, 0.3797], ["Si", 0.8333, 0.6667, 0.3797], ["Si", 0.8333, 0.1667, 0.3797], ["C", 0.1667, 0.6667, 0.3659], ["C", 0.3333, 0.0, 0.3659], ["C", 0.1667, 0.1667, 0.3659], ["C", 0.3333, 0.5, 0.3659], ["C", 0.5, 0.8333, 0.3659], ["C", 0.5, 0.3333, 0.3659], ["C", 0.6667, 0.6667, 0.3659], ["C", 0.8333, 0.0, 0.3659], ["C", 0.6667, 0.1667, 0.3659], ["C", 0.8333, 0.5, 0.3659], ["C", 0.0, 0.8333, 0.3659], ["C", 0.0, 0.3333, 0.3659], ["H", 0.1667, 0.6667, 0.3425], ["H", 0.3333, 0.0, 0.3425], ["H", 0.1667, 0.1667, 0.3425], ["H", 0.3333, 0.5, 0.3425], ["H", 0.5, 0.8333, 0.3425], ["H", 0.5, 0.3333, 0.3425], ["H", 0.6667, 0.6667, 0.3425], ["H", 0.8333, 0.0, 0.3425], ["H", 0.6667, 0.1667, 0.3425], ["H", 0.8333, 0.5, 0.3425], ["H", 0.0, 0.8333, 0.3425], ["H", 0.0, 0.3333, 0.3425], ["Si", 0.9949, 0.5062, 0.0003], ["Si", 0.1624, 0.8346, 0.9982], ["Si", 0.0008, 0.0064, 0.9971], ["Si", 0.1679, 0.3375, 0.0004], ["Si", 0.3268, 0.6689, 0.9971], ["Si", 0.33, 0.1737, 0.0023], ["Si", 0.4971, 0.5081, 0.0013], ["Si", 0.6643, 0.8452, 0.9986], ["Si", 0.4993, 0.0065, 0.0013], ["Si", 0.6635, 0.3394, 0.002], ["Si", 0.8299, 0.6733, 0.9999], ["Si", 0.8337, 0.1765, 0.9987], ["C", 0.1624, 0.6705, 0.0134], ["C", 0.3302, 0.0037, 0.0135], ["C", 0.1629, 0.169, 0.0144], ["C", 0.3307, 0.505, 0.014], ["C", 0.4963, 0.8375, 0.0129], ["C", 0.4971, 0.3394, 0.0151], ["C", 0.664, 0.6761, 0.0132], ["C", 0.8338, 0.0078, 0.0123], ["C", 0.6665, 0.1725, 0.0143], ["C", 0.8292, 0.5057, 0.0145], ["C", 0.9988, 0.8387, 0.0128], ["C", 0.9997, 0.3395, 0.013], ["Si", 0.1661, 0.6675, 0.0546], ["Si", 0.3323, 0.9999, 0.0551], ["Si", 0.1654, 0.1664, 0.0553], ["Si", 0.3328, 0.5011, 0.055], ["Si", 0.4994, 0.8335, 0.0546], ["Si", 0.4994, 0.3343, 0.0559], ["Si", 0.6663, 0.669, 0.0548], ["Si", 0.8337, 0.0014, 0.0543], ["Si", 0.667, 0.1673, 0.0554], ["Si", 0.833, 0.5014, 0.0554], ["Si", 0.0001, 0.8345, 0.0544], ["Si", 1.0, 0.3342, 0.0548], ["C", 0.1667, 0.5, 0.0688], ["C", 0.3333, 0.8333, 0.0688], ["C", 0.1667, 1.0, 0.0688], ["C", 0.3333, 0.3333, 0.0688], ["C", 0.5, 0.6667, 0.0688], ["C", 0.5, 0.1667, 0.0688], ["C", 0.6667, 0.5, 0.0688], ["C", 0.8333, 0.8333, 0.0688], ["C", 0.6667, 1.0, 0.0688], ["C", 0.8333, 0.3333, 0.0688], ["C", 0.0, 0.6667, 0.0688], ["C", 0.0, 0.1667, 0.0688], ["Si", 0.1667, 0.5, 0.1103], ["Si", 0.3333, 0.8333, 0.1103], ["Si", 0.1667, 1.0, 0.1103], ["Si", 0.3333, 0.3333, 0.1103], ["Si", 0.5, 0.6667, 0.1103], ["Si", 0.5, 0.1667, 0.1103], ["Si", 0.6667, 0.5, 0.1103], ["Si", 0.8333, 0.8333, 0.1103], ["Si", 0.6667, 1.0, 0.1103], ["Si", 0.8333, 0.3333, 0.1103], ["Si", 0.0, 0.6667, 0.1103], ["Si", 0.0, 0.1667, 0.1103], ["C", 0.1667, 0.6667, 0.1241], ["C", 0.3333, 0.0, 0.1241], ["C", 0.1667, 0.1667, 0.1241], ["C", 0.3333, 0.5, 0.1241], ["C", 0.5, 0.8333, 0.1241], ["C", 0.5, 0.3333, 0.1241], ["C", 0.6667, 0.6667, 0.1241], ["C", 0.8333, 0.0, 0.1241], ["C", 0.6667, 0.1667, 0.1241], ["C", 0.8333, 0.5, 0.1241], ["C", 0.0, 0.8333, 0.1241], ["C", 0.0, 0.3333, 0.1241], ["Si", 0.1667, 0.6667, 0.1655], ["Si", 0.3333, 0.0, 0.1655], ["Si", 0.1667, 0.1667, 0.1655], ["Si", 0.3333, 0.5, 0.1655], ["Si", 0.5, 0.8333, 0.1655], ["Si", 0.5, 0.3333, 0.1655], ["Si", 0.6667, 0.6667, 0.1655], ["Si", 0.8333, 0.0, 0.1655], ["Si", 0.6667, 0.1667, 0.1655], ["Si", 0.8333, 0.5, 0.1655], ["Si", 0.0, 0.8333, 0.1655], ["Si", 0.0, 0.3333, 0.1655], ["C", 1.0, 0.5, 0.1792], ["C", 0.1667, 0.8333, 0.1792], ["C", 0.0, 0.0, 0.1792], ["C", 0.1667, 0.3333, 0.1792], ["C", 0.3333, 0.6667, 0.1792], ["C", 0.3333, 0.1667, 0.1792], ["C", 0.5, 0.5, 0.1792], ["C", 0.6667, 0.8333, 0.1792], ["C", 0.5, 1.0, 0.1792], ["C", 0.6667, 0.3333, 0.1792], ["C", 0.8333, 0.6667, 0.1792], ["C", 0.8333, 0.1667, 0.1792], ["Si", 1.0, 0.5, 0.2206], ["Si", 0.1667, 0.8333, 0.2206], ["Si", 0.0, 0.0, 0.2206], ["Si", 0.1667, 0.3333, 0.2206], ["Si", 0.3333, 0.6667, 0.2206], ["Si", 0.3333, 0.1667, 0.2206], ["Si", 0.5, 0.5, 0.2206], ["Si", 0.6667, 0.8333, 0.2206], ["Si", 0.5, 1.0, 0.2206], ["Si", 0.6667, 0.3333, 0.2206], ["Si", 0.8333, 0.6667, 0.2206], ["Si", 0.8333, 0.1667, 0.2206], ["C", 0.1667, 0.6667, 0.2345], ["C", 0.3333, 0.0, 0.2345], ["C", 0.1667, 0.1667, 0.2345], ["C", 0.3333, 0.5, 0.2345], ["C", 0.5, 0.8333, 0.2345], ["C", 0.5, 0.3333, 0.2345], ["C", 0.6667, 0.6667, 0.2345], ["C", 0.8333, 0.0, 0.2345], ["C", 0.6667, 0.1667, 0.2345], ["C", 0.8333, 0.5, 0.2345], ["C", 0.0, 0.8333, 0.2345], ["C", 0.0, 0.3333, 0.2345], ["H", 0.1667, 0.6667, 0.2579], ["H", 0.3333, 0.0, 0.2579], ["H", 0.1667, 0.1667, 0.2579], ["H", 0.3333, 0.5, 0.2579], ["H", 0.5, 0.8333, 0.2579], ["H", 0.5, 0.3333, 0.2579], ["H", 0.6667, 0.6667, 0.2579], ["H", 0.8333, 0.0, 0.2579], ["H", 0.6667, 0.1667, 0.2579], ["H", 0.8333, 0.5, 0.2579], ["H", 0.0, 0.8333, 0.2579], ["H", 0.0, 0.3333, 0.2579], ["Ge", 0.5358, 0.577, 0.8229], ["Ge", 0.0615, 0.5368, 0.7768], ["O", 0.1609, 0.4792, 0.8621], ["N", 0.0902, 0.0041, 0.7339], ["O", 0.4809, 0.474, 0.6375], ["N", 0.0075, 0.0131, 0.9592], ["O", 0.5, 0.5007, 0.965], ["N", 0.6983, 0.4846, 0.6942], ["O", 0.1797, 0.3274, 0.965], ["O", 0.6628, 0.403, 0.7573], ["N", 0.3374, 0.1844, 0.9626], ["Ge", 0.5127, 0.6267, 0.888], ["O", 0.4239, 0.4442, 0.7973], ["Ge", 0.8402, 0.6514, 0.6749], ["N", 0.8272, 0.8037, 0.6912], ["N", 0.3258, 0.6715, 0.9615], ["Ge", 0.2395, 0.5841, 0.9295], ["O", 0.8533, 0.1638, 0.6368], ["O", 0.8211, 0.6572, 0.6373], ["O", 0.8036, 0.9753, 0.9145], ["O", 0.3793, 0.8572, 0.6855], ["N", 0.1937, 0.6977, 0.9041], ["Ge", 0.2226, 0.8558, 0.8063], ["O", 0.6852, 0.1738, 0.726], ["O", 0.2984, 0.002, 0.9128], ["Ge", 0.5495, 0.8653, 0.7781], ["O", 0.3566, 0.541, 0.9095], ["Ge", 0.7136, 0.4402, 0.7934], ["Hf", 0.6805, 0.2937, 0.6785], ["N", 0.7174, 0.5839, 0.8161], ["Hf", 0.7516, 0.0126, 0.8739], ["Ge", 0.3387, 0.9986, 0.6578], ["Ge", 0.1466, 0.6373, 0.8664], ["O", 0.3128, 0.548, 0.745], ["O", 0.4964, 0.1105, 0.689], ["Ge", 0.4624, 0.8154, 0.8413], ["O", 0.2552, 0.2666, 0.7577], ["O", 0.964, 0.5971, 0.8588], ["Ge", 0.3347, 0.3127, 0.6527], ["Hf", 0.3614, 0.2695, 0.8735], ["N", 0.8917, 0.3408, 0.6886], ["N", 0.0446, 0.8395, 0.82], ["O", 0.9203, 0.2122, 0.8731], ["O", 0.5034, 0.3159, 0.9135], ["O", 0.5201, 0.2185, 0.8677], ["O", 0.3198, 0.2855, 0.6915], ["Ge", 0.287, 0.4291, 0.7738], ["O", 0.2041, 0.1406, 0.8446], ["O", 0.9946, 0.0021, 0.6353], ["O", 0.3408, 0.6654, 0.6348], ["O", 0.6, 0.0207, 0.843], ["Ge", 0.0885, 0.3306, 0.8888], ["N", 0.1723, 0.3181, 0.6385], ["Ge", 0.3456, 0.0212, 0.95], ["O", 0.1988, 0.8455, 0.6364], ["Ge", 0.0382, 0.0016, 0.8321], ["Ge", 0.6803, 0.8256, 0.6753], ["O", 0.4904, 0.004, 0.6365], ["N", 0.5144, 0.7372, 0.8093], ["O", 0.587, 0.6052, 0.7431], ["Ge", 0.6191, 0.233, 0.8995], ["O", 0.9639, 0.2091, 0.7459], ["O", 0.2058, 0.9794, 0.6844], ["O", 0.9886, 0.8155, 0.9082], ["Ge", 0.1718, 0.1075, 0.6994], ["O", 0.875, 0.9526, 0.8482], ["O", 0.1957, 0.5515, 0.6873], ["N", 0.508, 0.8447, 0.7393], ["O", 0.0239, 0.0743, 0.7933], ["N", 0.2751, 0.7837, 0.8397], ["N", 0.5013, 0.6737, 0.6876], ["N", 0.716, 0.0459, 0.7867], ["O", 0.973, 0.5063, 0.9649], ["O", 0.6502, 0.3412, 0.966], ["O", 0.2689, 0.0293, 0.7891], ["O", 0.6701, 0.8294, 0.6374], ["Ge", 0.1452, 0.1778, 0.942], ["O", 0.68, 0.3325, 0.6371], ["Ge", 0.9057, 0.8545, 0.7283], ["O", 0.5033, 0.024, 0.9646], ["O", 0.1745, 0.7244, 0.7776], ["Ge", 0.6137, 0.1035, 0.809], ["Ge", 0.1432, 0.8187, 0.9203], ["O", 0.6644, 0.6649, 0.9093], ["Ge", 0.8756, 0.0658, 0.7703], ["N", 0.5534, 0.7965, 0.8721], ["Ge", 0.0277, 0.5138, 0.674], ["Ge", 0.4775, 0.6656, 0.7271], ["Ge", 0.9003, 0.3637, 0.939], ["Ge", 0.8785, 0.289, 0.7264], ["O", 0.803, 0.8987, 0.7527], ["N", 0.1835, 0.8562, 0.9607], ["N", 0.6292, 0.0725, 0.9068], ["Ge", 0.506, 0.3546, 0.9504], ["O", 0.1398, 0.4373, 0.7912], ["O", 0.0209, 0.1274, 0.6883], ["N", 0.0681, 0.41, 0.9217], ["O", 0.785, 0.3791, 0.9128], ["O", 0.0092, 0.5001, 0.6361], ["Hf", 0.8319, 0.8103, 0.9322], ["Ge", 0.5497, 0.9878, 0.708], ["Ge", 0.3533, 0.6907, 0.6718], ["O", 0.6941, 0.9867, 0.6887], ["O", 0.8758, 0.6873, 0.7423], ["Ge", 0.7028, 0.5419, 0.7315], ["O", 0.8253, 0.6838, 0.9647], ["N", 0.8249, 0.1908, 0.9607], ["Ge", 0.0052, 0.1591, 0.6514], ["N", 0.1869, 0.2316, 0.9031], ["O", 0.4488, 0.9502, 0.7947], ["N", 0.3458, 0.1606, 0.6376], ["O", 0.6745, 0.8723, 0.962], ["O", 0.004, 0.6605, 0.6837], ["Ge", 0.907, 0.6575, 0.829], ["O", 0.6369, 0.2733, 0.8114], ["Ge", 0.1703, 0.0866, 0.7684], ["O", 0.9123, 0.5243, 0.8006], ["O", 0.955, 0.4574, 0.7461], ["N", 0.4674, 0.4891, 0.8586], ["Ge", 0.7034, 0.0323, 0.939]]}, "structure_after_r2scan": {"lattice_angstrom": [[9.228, 5.328, 0.0], [-9.228, 5.328, 0.0], [0.0, 0.0, 45.647]], "sites_fractional": [["Si", 0.0034, 0.4984, 0.6006], ["Si", 0.173, 0.8333, 0.6009], ["Si", 0.0012, 0.9965, 0.5994], ["Si", 0.169, 0.3305, 0.6], ["Si", 0.3354, 0.6655, 0.5996], ["Si", 0.3367, 0.1617, 0.5997], ["Si", 0.4984, 0.4938, 0.6011], ["Si", 0.6681, 0.8303, 0.6012], ["Si", 0.4993, 0.9984, 0.6009], ["Si", 0.6701, 0.3311, 0.6011], ["Si", 0.833, 0.6622, 0.6013], ["Si", 0.8359, 0.1632, 0.6002], ["C", 0.1683, 0.6649, 0.5867], ["C", 0.3354, 0.9976, 0.5856], ["C", 0.1692, 0.164, 0.586], ["C", 0.3348, 0.498, 0.5867], ["C", 0.5028, 0.8328, 0.5873], ["C", 0.5035, 0.3315, 0.5868], ["C", 0.6661, 0.6626, 0.5879], ["C", 0.8333, 0.9961, 0.5864], ["C", 0.669, 0.1641, 0.5876], ["C", 0.8357, 0.4981, 0.5873], ["C", 0.0014, 0.8291, 0.5878], ["C", 0.0019, 0.3312, 0.5868], ["Si", 0.1667, 0.6665, 0.5454], ["Si", 0.3336, 0.9996, 0.5449], ["Si", 0.1672, 0.1662, 0.5451], ["Si", 0.3334, 0.4993, 0.5453], ["Si", 0.5007, 0.8337, 0.5456], ["Si", 0.5009, 0.3332, 0.5454], ["Si", 0.6661, 0.6656, 0.5458], ["Si", 0.8328, 0.9991, 0.5452], ["Si", 0.6669, 0.1661, 0.5456], ["Si", 0.8336, 0.4997, 0.5456], ["Si", 0.0003, 0.8324, 0.5457], ["Si", 0.0005, 0.333, 0.5453], ["C", 0.1667, 0.5, 0.5315], ["C", 0.3333, 0.8333, 0.5315], ["C", 0.1667, 1.0, 0.5315], ["C", 0.3333, 0.3333, 0.5315], ["C", 0.5, 0.6667, 0.5315], ["C", 0.5, 0.1667, 0.5315], ["C", 0.6667, 0.5, 0.5315], ["C", 0.8333, 0.8333, 0.5315], ["C", 0.6667, 1.0, 0.5315], ["C", 0.8333, 0.3333, 0.5315], ["C", 0.0, 0.6667, 0.5315], ["C", 0.0, 0.1667, 0.5315], ["Si", 0.1667, 0.5, 0.49], ["Si", 0.3333, 0.8333, 0.49], ["Si", 0.1667, 1.0, 0.49], ["Si", 0.3333, 0.3333, 0.49], ["Si", 0.5, 0.6667, 0.49], ["Si", 0.5, 0.1667, 0.49], ["Si", 0.6667, 0.5, 0.49], ["Si", 0.8333, 0.8333, 0.49], ["Si", 0.6667, 1.0, 0.49], ["Si", 0.8333, 0.3333, 0.49], ["Si", 0.0, 0.6667, 0.49], ["Si", 0.0, 0.1667, 0.49], ["C", 0.1667, 0.6667, 0.4762], ["C", 0.3333, 0.0, 0.4762], ["C", 0.1667, 0.1667, 0.4762], ["C", 0.3333, 0.5, 0.4762], ["C", 0.5, 0.8333, 0.4762], ["C", 0.5, 0.3333, 0.4762], ["C", 0.6667, 0.6667, 0.4762], ["C", 0.8333, 0.0, 0.4762], ["C", 0.6667, 0.1667, 0.4762], ["C", 0.8333, 0.5, 0.4762], ["C", 0.0, 0.8333, 0.4762], ["C", 0.0, 0.3333, 0.4762], ["Si", 0.1667, 0.6667, 0.4349], ["Si", 0.3333, 0.0, 0.4349], ["Si", 0.1667, 0.1667, 0.4349], ["Si", 0.3333, 0.5, 0.4349], ["Si", 0.5, 0.8333, 0.4349], ["Si", 0.5, 0.3333, 0.4349], ["Si", 0.6667, 0.6667, 0.4349], ["Si", 0.8333, 0.0, 0.4349], ["Si", 0.6667, 0.1667, 0.4349], ["Si", 0.8333, 0.5, 0.4349], ["Si", 0.0, 0.8333, 0.4349], ["Si", 0.0, 0.3333, 0.4349], ["C", 1.0, 0.5, 0.4212], ["C", 0.1667, 0.8333, 0.4212], ["C", 0.0, 0.0, 0.4212], ["C", 0.1667, 0.3333, 0.4212], ["C", 0.3333, 0.6667, 0.4212], ["C", 0.3333, 0.1667, 0.4212], ["C", 0.5, 0.5, 0.4212], ["C", 0.6667, 0.8333, 0.4212], ["C", 0.5, 1.0, 0.4212], ["C", 0.6667, 0.3333, 0.4212], ["C", 0.8333, 0.6667, 0.4212], ["C", 0.8333, 0.1667, 0.4212], ["Si", 1.0, 0.5, 0.3797], ["Si", 0.1667, 0.8333, 0.3797], ["Si", 0.0, 0.0, 0.3797], ["Si", 0.1667, 0.3333, 0.3797], ["Si", 0.3333, 0.6667, 0.3797], ["Si", 0.3333, 0.1667, 0.3797], ["Si", 0.5, 0.5, 0.3797], ["Si", 0.6667, 0.8333, 0.3797], ["Si", 0.5, 1.0, 0.3797], ["Si", 0.6667, 0.3333, 0.3797], ["Si", 0.8333, 0.6667, 0.3797], ["Si", 0.8333, 0.1667, 0.3797], ["C", 0.1667, 0.6667, 0.3659], ["C", 0.3333, 0.0, 0.3659], ["C", 0.1667, 0.1667, 0.3659], ["C", 0.3333, 0.5, 0.3659], ["C", 0.5, 0.8333, 0.3659], ["C", 0.5, 0.3333, 0.3659], ["C", 0.6667, 0.6667, 0.3659], ["C", 0.8333, 0.0, 0.3659], ["C", 0.6667, 0.1667, 0.3659], ["C", 0.8333, 0.5, 0.3659], ["C", 0.0, 0.8333, 0.3659], ["C", 0.0, 0.3333, 0.3659], ["H", 0.1667, 0.6667, 0.3425], ["H", 0.3333, 0.0, 0.3425], ["H", 0.1667, 0.1667, 0.3425], ["H", 0.3333, 0.5, 0.3425], ["H", 0.5, 0.8333, 0.3425], ["H", 0.5, 0.3333, 0.3425], ["H", 0.6667, 0.6667, 0.3425], ["H", 0.8333, 0.0, 0.3425], ["H", 0.6667, 0.1667, 0.3425], ["H", 0.8333, 0.5, 0.3425], ["H", 0.0, 0.8333, 0.3425], ["H", 0.0, 0.3333, 0.3425], ["Si", 0.995, 0.5024, 0.0001], ["Si", 0.1618, 0.8306, 0.9985], ["Si", 0.0004, 0.003, 0.9973], ["Si", 0.1685, 0.3348, 0.0003], ["Si", 0.3273, 0.6656, 0.9971], ["Si", 0.3298, 0.1705, 0.0024], ["Si", 0.4978, 0.5049, 0.001], ["Si", 0.6643, 0.841, 0.9988], ["Si", 0.4997, 0.0035, 0.0013], ["Si", 0.6644, 0.3363, 0.002], ["Si", 0.8308, 0.6702, 0.0003], ["Si", 0.8336, 0.1725, 0.9989], ["C", 0.1626, 0.6671, 0.0132], ["C", 0.3304, 0.0012, 0.0133], ["C", 0.1631, 0.1666, 0.0143], ["C", 0.3316, 0.5025, 0.0138], ["C", 0.4966, 0.8349, 0.0128], ["C", 0.4977, 0.3365, 0.0148], ["C", 0.6643, 0.6727, 0.0131], ["C", 0.8335, 0.0043, 0.0123], ["C", 0.6667, 0.1697, 0.0141], ["C", 0.83, 0.5028, 0.0143], ["C", 0.9989, 0.8361, 0.0129], ["C", 0.0002, 0.3366, 0.0128], ["Si", 0.1657, 0.6666, 0.0546], ["Si", 0.3323, 0.9995, 0.0552], ["Si", 0.1654, 0.166, 0.0553], ["Si", 0.3329, 0.5007, 0.0549], ["Si", 0.4993, 0.833, 0.0546], ["Si", 0.4994, 0.3339, 0.0558], ["Si", 0.666, 0.6683, 0.0549], ["Si", 0.8337, 0.0008, 0.0543], ["Si", 0.6671, 0.1669, 0.0554], ["Si", 0.8331, 0.5008, 0.0554], ["Si", 0.0001, 0.834, 0.0545], ["Si", 0.0001, 0.3337, 0.0547], ["C", 0.1667, 0.5, 0.0688], ["C", 0.3333, 0.8333, 0.0688], ["C", 0.1667, 1.0, 0.0688], ["C", 0.3333, 0.3333, 0.0688], ["C", 0.5, 0.6667, 0.0688], ["C", 0.5, 0.1667, 0.0688], ["C", 0.6667, 0.5, 0.0688], ["C", 0.8333, 0.8333, 0.0688], ["C", 0.6667, 1.0, 0.0688], ["C", 0.8333, 0.3333, 0.0688], ["C", 0.0, 0.6667, 0.0688], ["C", 0.0, 0.1667, 0.0688], ["Si", 0.1667, 0.5, 0.1103], ["Si", 0.3333, 0.8333, 0.1103], ["Si", 0.1667, 1.0, 0.1103], ["Si", 0.3333, 0.3333, 0.1103], ["Si", 0.5, 0.6667, 0.1103], ["Si", 0.5, 0.1667, 0.1103], ["Si", 0.6667, 0.5, 0.1103], ["Si", 0.8333, 0.8333, 0.1103], ["Si", 0.6667, 1.0, 0.1103], ["Si", 0.8333, 0.3333, 0.1103], ["Si", 0.0, 0.6667, 0.1103], ["Si", 0.0, 0.1667, 0.1103], ["C", 0.1667, 0.6667, 0.1241], ["C", 0.3333, 0.0, 0.1241], ["C", 0.1667, 0.1667, 0.1241], ["C", 0.3333, 0.5, 0.1241], ["C", 0.5, 0.8333, 0.1241], ["C", 0.5, 0.3333, 0.1241], ["C", 0.6667, 0.6667, 0.1241], ["C", 0.8333, 0.0, 0.1241], ["C", 0.6667, 0.1667, 0.1241], ["C", 0.8333, 0.5, 0.1241], ["C", 0.0, 0.8333, 0.1241], ["C", 0.0, 0.3333, 0.1241], ["Si", 0.1667, 0.6667, 0.1655], ["Si", 0.3333, 0.0, 0.1655], ["Si", 0.1667, 0.1667, 0.1655], ["Si", 0.3333, 0.5, 0.1655], ["Si", 0.5, 0.8333, 0.1655], ["Si", 0.5, 0.3333, 0.1655], ["Si", 0.6667, 0.6667, 0.1655], ["Si", 0.8333, 0.0, 0.1655], ["Si", 0.6667, 0.1667, 0.1655], ["Si", 0.8333, 0.5, 0.1655], ["Si", 0.0, 0.8333, 0.1655], ["Si", 0.0, 0.3333, 0.1655], ["C", 1.0, 0.5, 0.1792], ["C", 0.1667, 0.8333, 0.1792], ["C", 0.0, 0.0, 0.1792], ["C", 0.1667, 0.3333, 0.1792], ["C", 0.3333, 0.6667, 0.1792], ["C", 0.3333, 0.1667, 0.1792], ["C", 0.5, 0.5, 0.1792], ["C", 0.6667, 0.8333, 0.1792], ["C", 0.5, 1.0, 0.1792], ["C", 0.6667, 0.3333, 0.1792], ["C", 0.8333, 0.6667, 0.1792], ["C", 0.8333, 0.1667, 0.1792], ["Si", 1.0, 0.5, 0.2206], ["Si", 0.1667, 0.8333, 0.2206], ["Si", 0.0, 0.0, 0.2206], ["Si", 0.1667, 0.3333, 0.2206], ["Si", 0.3333, 0.6667, 0.2206], ["Si", 0.3333, 0.1667, 0.2206], ["Si", 0.5, 0.5, 0.2206], ["Si", 0.6667, 0.8333, 0.2206], ["Si", 0.5, 1.0, 0.2206], ["Si", 0.6667, 0.3333, 0.2206], ["Si", 0.8333, 0.6667, 0.2206], ["Si", 0.8333, 0.1667, 0.2206], ["C", 0.1667, 0.6667, 0.2345], ["C", 0.3333, 0.0, 0.2345], ["C", 0.1667, 0.1667, 0.2345], ["C", 0.3333, 0.5, 0.2345], ["C", 0.5, 0.8333, 0.2345], ["C", 0.5, 0.3333, 0.2345], ["C", 0.6667, 0.6667, 0.2345], ["C", 0.8333, 0.0, 0.2345], ["C", 0.6667, 0.1667, 0.2345], ["C", 0.8333, 0.5, 0.2345], ["C", 0.0, 0.8333, 0.2345], ["C", 0.0, 0.3333, 0.2345], ["H", 0.1667, 0.6667, 0.2579], ["H", 0.3333, 0.0, 0.2579], ["H", 0.1667, 0.1667, 0.2579], ["H", 0.3333, 0.5, 0.2579], ["H", 0.5, 0.8333, 0.2579], ["H", 0.5, 0.3333, 0.2579], ["H", 0.6667, 0.6667, 0.2579], ["H", 0.8333, 0.0, 0.2579], ["H", 0.6667, 0.1667, 0.2579], ["H", 0.8333, 0.5, 0.2579], ["H", 0.0, 0.8333, 0.2579], ["H", 0.0, 0.3333, 0.2579], ["Ge", 0.5368, 0.5666, 0.8235], ["Ge", 0.0605, 0.5226, 0.7765], ["O", 0.1646, 0.4695, 0.8619], ["N", 0.0854, 0.9976, 0.7335], ["O", 0.4781, 0.4726, 0.6374], ["N", 0.0079, 0.0085, 0.959], ["O", 0.5025, 0.4957, 0.9646], ["N", 0.6959, 0.4733, 0.6935], ["O", 0.1816, 0.3234, 0.9648], ["O", 0.6602, 0.3929, 0.757], ["N", 0.3371, 0.1794, 0.9622], ["Ge", 0.5162, 0.6147, 0.8889], ["O", 0.4254, 0.4343, 0.7975], ["Ge", 0.8359, 0.6419, 0.6743], ["N", 0.8226, 0.7934, 0.6909], ["N", 0.3289, 0.669, 0.9613], ["Ge", 0.2424, 0.5751, 0.9301], ["O", 0.8505, 0.1615, 0.6366], ["O", 0.8176, 0.6529, 0.637], ["O", 0.8052, 0.9655, 0.9143], ["O", 0.3775, 0.8485, 0.6864], ["N", 0.196, 0.6879, 0.9043], ["Ge", 0.2251, 0.8424, 0.8063], ["O", 0.6833, 0.1635, 0.7255], ["O", 0.2991, 0.9928, 0.9126], ["Ge", 0.5469, 0.8499, 0.7783], ["O", 0.3585, 0.531, 0.9099], ["Ge", 0.7132, 0.4286, 0.793], ["Hf", 0.6774, 0.2811, 0.6777], ["N", 0.7173, 0.5705, 0.8161], ["Hf", 0.7566, 0.0019, 0.874], ["Ge", 0.3349, 0.9982, 0.657], ["Ge", 0.1483, 0.6261, 0.8668], ["O", 0.3119, 0.534, 0.7449], ["O", 0.4927, 0.1028, 0.6893], ["Ge", 0.4635, 0.8035, 0.8421], ["O", 0.2591, 0.2544, 0.7584], ["O", 0.9657, 0.5825, 0.8583], ["Ge", 0.332, 0.312, 0.6527], ["Hf", 0.3626, 0.2555, 0.8736], ["N", 0.8905, 0.3317, 0.6883], ["N", 0.0467, 0.8257, 0.82], ["O", 0.9278, 0.1997, 0.8721], ["O", 0.5059, 0.3049, 0.9136], ["O", 0.5243, 0.2101, 0.8674], ["O", 0.3142, 0.2819, 0.6916], ["Ge", 0.288, 0.4172, 0.774], ["O", 0.2063, 0.1255, 0.8443], ["O", 0.9946, 0.0018, 0.6353], ["O", 0.337, 0.664, 0.635], ["O", 0.6013, 0.008, 0.8434], ["Ge", 0.0933, 0.3217, 0.8888], ["N", 0.1698, 0.3162, 0.6386], ["Ge", 0.3453, 0.0154, 0.95], ["O", 0.1966, 0.8448, 0.6363], ["Ge", 0.0395, 0.9862, 0.8322], ["Ge", 0.6769, 0.8172, 0.675], ["O", 0.4885, 0.004, 0.6367], ["N", 0.5145, 0.7253, 0.8099], ["O", 0.5866, 0.596, 0.7426], ["Ge", 0.6208, 0.2223, 0.8996], ["O", 0.961, 0.1979, 0.7463], ["O", 0.2052, 0.9763, 0.6848], ["O", 0.9903, 0.8048, 0.9081], ["Ge", 0.1669, 0.1028, 0.6992], ["O", 0.8752, 0.9367, 0.848], ["O", 0.1926, 0.5447, 0.6875], ["N", 0.5061, 0.833, 0.7396], ["O", 0.0224, 0.06, 0.7932], ["N", 0.2761, 0.7704, 0.8398], ["N", 0.4978, 0.6638, 0.6872], ["N", 0.7134, 0.03, 0.7871], ["O", 0.9745, 0.4993, 0.9644], ["O", 0.6514, 0.3358, 0.9657], ["O", 0.266, 0.0124, 0.7879], ["O", 0.6679, 0.8262, 0.6372], ["Ge", 0.1508, 0.1728, 0.9426], ["O", 0.6802, 0.3302, 0.6371], ["Ge", 0.903, 0.8437, 0.7278], ["O", 0.503, 0.0191, 0.9643], ["O", 0.1759, 0.7096, 0.7778], ["Ge", 0.6137, 0.0901, 0.8093], ["Ge", 0.1445, 0.808, 0.9208], ["O", 0.6689, 0.6547, 0.9099], ["Ge", 0.8737, 0.053, 0.7704], ["N", 0.559, 0.7834, 0.8718], ["Ge", 0.0249, 0.5063, 0.674], ["Ge", 0.4752, 0.6543, 0.7267], ["Ge", 0.9031, 0.355, 0.939], ["Ge", 0.8765, 0.2768, 0.7259], ["O", 0.8009, 0.8864, 0.7527], ["N", 0.184, 0.8513, 0.9607], ["N", 0.6302, 0.0608, 0.9066], ["Ge", 0.5075, 0.3487, 0.9504], ["O", 0.1393, 0.4234, 0.791], ["O", 0.0153, 0.121, 0.6881], ["N", 0.0702, 0.4019, 0.9213], ["O", 0.7888, 0.3674, 0.9119], ["O", 0.0062, 0.4961, 0.6361], ["Hf", 0.8367, 0.8035, 0.9327], ["Ge", 0.544, 0.9771, 0.7082], ["Ge", 0.3504, 0.6836, 0.6719], ["O", 0.6889, 0.9767, 0.6889], ["O", 0.8745, 0.6768, 0.7416], ["Ge", 0.7012, 0.5311, 0.731], ["O", 0.8283, 0.6787, 0.965], ["N", 0.8262, 0.1829, 0.9604], ["Ge", 0.0024, 0.1574, 0.6512], ["N", 0.1921, 0.224, 0.9032], ["O", 0.4469, 0.9361, 0.7954], ["N", 0.3444, 0.1605, 0.6376], ["O", 0.6753, 0.8648, 0.9619], ["O", 0.9999, 0.6523, 0.6836], ["Ge", 0.907, 0.6435, 0.8288], ["O", 0.6358, 0.2596, 0.8102], ["Ge", 0.1677, 0.073, 0.7682], ["O", 0.9111, 0.5096, 0.8002], ["O", 0.9531, 0.4449, 0.7459], ["N", 0.4693, 0.4767, 0.8592], ["Ge", 0.7044, 0.0226, 0.9392]]}, "definitions": "The barrier for holes is the channel's valence edge less the insulator's, and that for electrons is the insulator's conduction edge less the channel's. By our own rule, the glass's valence edge passes over one filled level for every 20 anions, which in oxides usually puts it 0.2 to 0.7 eV under the highest, and with nitrogen can put it further. Its conduction edge passes over up to as many empty levels that are spread over fewer than ten atoms.", "notes_on_the_results": {"known_limit": "Against 12 measured cases on GaN and SiC, ten of this method's conduction edges were within about 0.8 eV, as often high as low. MgO's was about 3 eV too low, and that of an oxide of Al and Ti 1.5 eV too high. So a change in the barrier for electrons between insulators was no better than predicting none. "}, "run_times": ["r²SCAN and HSE06 on the channel's crystal (8 atoms): 8 s on 16 vCPUs (Intel Xeon).", "melt, quench and vibrations of the glass with PET-MAD, 6 runs (115 atoms): 2,182 to 2,386 s each on 4 vCPUs (AMD EPYC).", "r²SCAN relaxation of the glass in the DFT code, 6 runs (115 atoms): 84 to 651 s each on 16 vCPUs (AMD EPYC, Intel Xeon).", "levels of the glass in the DFT code, once with HSE06 and twice with dielectric-dependent PBE0, 6 runs (115 atoms): 529 to 920 s each on 16 vCPUs (AMD EPYC, Intel Xeon).", "melt and quench of the insulator on the channel with PET-MAD, 10 runs (288 atoms): 850 to 1,805 s each on 16 vCPUs (AMD EPYC, Intel Xeon).", "r²SCAN relaxation of the stack in the DFT code, 10 runs (384 atoms): 177 to 505 s each on 16 vCPUs (AMD EPYC)."]}